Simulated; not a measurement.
{"formula": "Mg4ZnO5", "space_group": "C2/m", "property": "Seebeck coefficient against doping and temperature", "of": {"carriers": "electrons"}, "method": {"name": "Boltzmann equation at a constant relaxation time, on HSE06's bands with spin–orbit coupling, as our own script fitted them to its levels and r²SCAN's", "program": "The DFT code and BoltzTraP2 26.3.1"}, "notes": ["BoltzTraP2 interpolated the bands from 552 k-points that symmetry leaves distinct, and misses further points near the edges by about 2 meV.", "Each mass is that of one parabolic band with as many electrons and the same conductivity or Seebeck coefficient.", "The values without an axis are for grains of all orientations side by side. In so low a symmetry the axes are the conductivity's principal ones, which are found anew at each doping and temperature.", "While one sign of carrier conducts, the coefficient depends on how the relaxation time changes with energy, and not on its length. The second set of values has scattering in proportion to the density of states, which in doped crystals missed measurements by more, nearly always falling short, and sometimes had the wrong sign.", "The highest power factor is sought among the dopings of 10¹⁷ to 10²¹ per cm³ that give the coefficient the carriers' own sign, and leave the Fermi level within 0.5 eV of the gap.", "Doping only moves the Fermi level in the static crystal's bands, which is crude at 10²¹ per cm³. Phonon drag and polarons are left out, and whether the crystal can be so doped or so heated isn't calculated.", "The remaining notes are on the crystal's structure and ground state.", "The gap in r²SCAN is typically 20 to 30% too narrow, by our tests."], "caution": "Some of these results are doubtful; see the notes after them.", "values": {"net_doping_per_cm3": [1e+18, 1e+19, 1e+20, 1e+21], "seebeck_coefficient_microvolt_per_K": {"300 K": [-357, -171, -48, null], "600 K": [-447, -253, -93, null], "900 K": [-500, -304, -129, null]}, "seebeck_coefficient_with_scattering_by_density_of_states_microvolt_per_K": {"300 K": [-307, -132, -29, null], "600 K": [-398, -207, -60, null], "900 K": [-450, -256, -89, null]}, "seebeck_coefficient_by_axis_microvolt_per_K": {"best conducting": {"300 K": [-357, -171, -49, null], "600 K": [-447, -253, -93, null], "900 K": [-500, -304, -130, null]}, "second": {"300 K": [-357, -171, -48, null], "600 K": [-446, -253, -92, null], "900 K": [-500, -304, -129, null]}, "third": {"300 K": [-357, -171, -48, null], "600 K": [-447, -253, -92, null], "900 K": [-500, -304, -129, null]}}, "conductivity_over_relaxation_time_1e18_per_ohm_m_s": {"300 K": [0.08, 0.8, 7.5, null], "600 K": [0.078, 0.78, 7.4, null], "900 K": [0.076, 0.76, 7.3, null]}, "conductivity_over_relaxation_time_by_axis_1e18_per_ohm_m_s": {"best conducting": {"300 K": [0.081, 0.81, 7.6, null], "600 K": [0.079, 0.79, 7.5, null], "900 K": [0.077, 0.77, 7.4, null]}, "second": {"300 K": [0.081, 0.8, 7.5, null], "600 K": [0.078, 0.78, 7.4, null], "900 K": [0.076, 0.76, 7.3, null]}, "third": {"300 K": [0.08, 0.79, 7.5, null], "600 K": [0.077, 0.77, 7.3, null], "900 K": [0.075, 0.75, 7.2, null]}}, "fermi_level_above_the_conduction_band_bottom_eV": {"300 K": [-0.04, 0.04, 0.22, null], "600 K": [-0.14, -0.01, 0.21, null], "900 K": [-0.26, -0.07, 0.19, null]}, "conductivity_mass_in_electron_masses": {"300 K": [0.35, 0.35, 0.37, null], "600 K": [0.36, 0.36, 0.38, null], "900 K": [0.37, 0.37, 0.39, null]}, "seebeck_mass_in_electron_masses": {"300 K": [0.34, 0.35, 0.35, null], "600 K": [0.35, 0.35, 0.35, null], "900 K": [0.35, 0.35, 0.36, null]}, "highest_power_factor_over_relaxation_time_1e10_W_per_m_K2_s": {"300 K": 2.4, "600 K": 6.8, "900 K": 12}, "doping_at_that_power_factor_per_cm3": {"300 K": 2e+19, "600 K": 5e+19, "900 K": 9e+19}, "seebeck_coefficient_at_that_power_factor_microvolt_per_K": {"300 K": -129, "600 K": -136, "900 K": -134}, "gap_of_these_bands_eV": 5.4}, "structure": {"cell": {"a": 9.89, "b": 2.984, "c": 7.304, "beta": 119.53}, "sites": [["Mg", "4i", 0.2017, 0, 0.7996], ["Mg", "4i", 0.4016, 0, 0.602], ["Zn", "2a", 0, 0, 0], ["O", "2c", 0, 0, 0.5], ["O", "4i", 0.2013, 0, 0.303], ["O", "4i", 0.3974, 0, 0.1022]], "relaxed_in": "r²SCAN", "starting_structure": "a calculated one from the Alexandria database"}, "ground_state": {"method": "r²SCAN", "program": "dft", "energy_above_hull_meV_per_atom": 18, "magnetic_order": "none"}, "notes_on_the_results": {"notes": ["The bands are r²SCAN's, corrected by a fit to HSE06's own levels at 59 k-points. Near the edges the fit misses a point that is left out of it by about 7 meV, on average.", "The bands have a gap of 5.40 eV, against a gap of 4.35 eV in r²SCAN with spin–orbit coupling.", "Within 0.3 eV of their bottom, the conduction bands have minima at Γ (one valley).", "A null Seebeck coefficient at one doping is where the Fermi level would lie over 0.5 eV beyond the gap, which wasn't calculated."], "on_the_method": {"known_error": "In our only tests with gaps over 1 eV in r²SCAN, on three oxides and TiCoSb, whose gaps reach 2.2 eV, it fell short of all 14 measured coefficients, typically by a third."}}, "run_times": {"this_property": ["r²SCAN+SOC single point with band energies, 7 runs (10 atoms, 108 k-points): from 7 s (bands at 20 k-points) to 22 s (bands at 141 k-points) on 16 vCPUs (AMD EPYC), summing to 91 s.", "Gaussian-process model of a hybrid's correction to the bands, 3 runs: 3 to 6 s each on 4 vCPUs (AMD EPYC), summing to 14 s.", "HSE06+SOC single point with band energies, 2 runs (10 atoms, 54 k-points, light settings): 54 s (bands at 17 k-points) and 59 s (bands at 22 k-points) on 16 vCPUs (AMD EPYC).", "BoltzTraP2, band interpolation and Boltzmann transport (10 atoms, 8 bands, 552 irreducible k-points): 18 s on 4 vCPUs (AMD EPYC).", "BoltzTraP2, band interpolation and search for valleys (10 atoms, 8 bands, 552 irreducible k-points): 14 s on 4 vCPUs (AMD EPYC).", "Together these used 57 vCPU-minutes."]}}